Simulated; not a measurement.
{"formula": "Tb7FeI12", "space_group": "R-3", "property": "surface energy and band edges", "of": {"face": "(1 1 -2 0)", "termination": "I, with I at 1.21 Å beneath it as cut"}, "method": {"name": "r²SCAN+rVV10 on a slab", "program": "our DFT code", "known_error": "Magnets with a gap are untested, and on ten faces of other crystals ionisation energies were on average 0.8 eV too low in r²SCAN and 0.4 eV off in HSE06, and up to 1.7 and 1.1 too low."}, "notes": ["The slab was started in the crystal's magnetic order, and no other was tried at the face.", "The moments are sizes, for each element's outermost atoms, however deep those lie. Each is within a sphere whose radius is about 0.4 of its atom's shortest bond, so a change in that bond at the face changes the value by that alone.", "The cut isn't flat, but goes round some atoms.", "The cut breaks 4.2 Tb–I (3.33 to 3.40 Å) bonds per nm², for the two new faces together.", "The slab's atoms weren't shaken in DFT, so any distortion that orders the orbitals at the face may have been missed. In our tests with a U on six faces whose ions have a choice of orbitals, shaking lowered two surface energies, by 12 and 23%.", "The band edges leave out the 4f levels of Tb, which may really lie in the gap and set the ionisation energy or the affinity.", "Spin–orbit coupling is left out, which can narrow the gap, and move a band edge by tenths of an eV if that has I character.", "The slab is bare and stoichiometric. A learned potential (PET-OMat) chose its cut and starting positions, from which r²SCAN+rVV10 relaxed it, with its middle held. A reconstruction may have been missed.", "The remaining notes are on the crystal's structure and ground state.", "Tb is calculated as trivalent, with its 4f electrons held in the core, so their moment and levels are left out. Its PAW file is pslibrary's, regenerated with an added f projector that was set by agreement with VASP.", "Without a U, the gap in r²SCAN+rVV10 of a compound with moments on an open d shell can be several times too narrow.", "r²SCAN+rVV10 can choose the wrong magnetic order, or give one to a crystal that really has none."], "caution": "Some of these results are doubtful; see the notes after them.", "values": {"surface_energy_J_per_m2": 0.22, "ionisation_energy_eV": 4.02, "electron_affinity_eV": 3.88, "gap_at_face_eV": 0.14, "tensile_surface_stress_averaged_over_directions_N_per_m": 0.0, "outer_atoms_move_out_from_slab_middle_A": {"I": -0.07}, "moment_within_spheres_of_topmost_atoms_μB": {"Fe": 0.59}, "their_moment_within_spheres_in_the_crystal_μB": {"Fe": 0.64}}, "structure": {"cell": {"a": 15.364, "c": 10.686}, "sites": [["Tb", "3a", 0, 0, 0], ["Tb", "18f", 0.0435, 0.1569, 0.3632], ["Fe", "3b", 0, 0, 0.5], ["I", "18f", 0.0168, 0.5872, 0.1616], ["I", "18f", 0.0509, 0.1815, 0.838]], "relaxed_in": "r²SCAN+rVV10", "starting_structure": "a calculated one from the Materials Project", "slab": {"atoms": 120, "thickness_A": 23.0, "surface_cell": {"a": 9.6, "b": 19.86, "gamma": 85.5}}}, "ground_state": {"method": "r²SCAN+rVV10", "program": "our DFT code", "energy_above_hull_meV_per_atom": 0, "magnetic_order_without_4f_moments": "ferrimagnetic", "kind_of_order_is_decided_in_this_method": false}, "notes_on_the_results": {"notes": ["Those differ slightly, which adds to the error of any difference between the runs, and can by itself fail a check.", "A calculation of the band edges in HSE06 failed.", "The remaining notes are on the crystal's structure and ground state.", "The magnetic order is undecided, since the lowest states are too close to rank with confidence.", "The gap depends on the order: in r²SCAN+rVV10 and on the same k-points, another state, with opposed spins and no net moment, has a gap that is 0.07 eV wider.", "A distortion to a lower symmetry strains the crystal by up to 0.5% and shifts atoms by up to 0.07 Å, which is averaged out in the structure that is given."]}, "run_times": {"this_property": ["The learned potential PET-OMat, first guess at the structure, which DFT may not use (40 atoms): 11 s on 4 vCPUs (Intel Xeon).", "The learned potential PET-OMat, screening and relaxations of candidate slabs, 5 runs: from 9 s (at most 96 atoms) to 7.2 min (at most 134 atoms, 5 faces) on 16 vCPUs (AMD EPYC), summing to 17 min.", "Our DFT code, r²SCAN+rVV10 relaxation in a fixed cell, 2 runs (80 atoms, 6 k-points, spin-polarised, cell with vacuum, 6 steps): 5.3 to 6.0 min each on 16 vCPUs (AMD EPYC).", "Our DFT code, r²SCAN+rVV10 relaxation in a fixed cell, 4 runs (spin-polarised, cell with vacuum): from 8.2 min (120 atoms, 6 k-points, 5 steps) to 40 min (200 atoms, 4 k-points, 7 steps) on 32 vCPUs, summing to 83 min.", "Our DFT code, r²SCAN+rVV10 single point, 7 runs (spin-polarised): from 91 s (40 atoms, 32 k-points) to 8.3 min (40 atoms, 150 k-points) on 16 vCPUs (AMD EPYC), summing to 28 min.", "Our DFT code, r²SCAN+rVV10 single point, 3 runs (120 atoms, spin-polarised, cell with vacuum): from 12 min (4 k-points) to 43 min (15 k-points) on 32 vCPUs, summing to 81 min.", "Our DFT code, r²SCAN+rVV10 single point with band energies, 3 runs (spin-polarised): from 33 s (20 atoms, 18 k-points, bands at 1 k-point) to 11 min (120 atoms, 6 k-points, bands at 10 k-points, cell with vacuum) on 16 vCPUs (AMD EPYC), summing to 13 min.", "Our DFT code, HSE06 single point with band energies, 3 runs (20 atoms, 12 k-points, spin-polarised): from 17 min (bands at 7 k-points) to 30 min (bands at 15 k-points) on 32 vCPUs, summing to 76 min.", "Our DFT code, PBEsol+U single point, 6 runs (20 atoms, 8 k-points, spin-polarised): 76 s to 3.4 min each on 4 vCPUs (AMD EPYC), summing to 11 min.", "Our DFT code, PBEsol+U single point (20 atoms, 8 k-points, spin-polarised): 4.5 min on 16 vCPUs (AMD EPYC).", "Our DFT code, PBEsol+U search for the lowest filling of the orbitals (20 atoms, 8 k-points, spin-polarised, light settings): 5.5 min on 4 vCPUs (AMD EPYC).", "Our DFT code, HSE06 single point (20 atoms, 12 k-points, spin-polarised): 15 min on 32 vCPUs (AMD EPYC).", "Our DFT code, HSE06 single point, out of memory (80 atoms, 2 k-points, spin-polarised, cell with vacuum): 15 s on 16 vCPUs (Intel Xeon).", "Our DFT code, r²SCAN+rVV10 single point, out of memory (200 atoms, 4 k-points, spin-polarised, cell with vacuum): 17 s on 16 vCPUs (Intel Xeon).", "Our DFT code, r²SCAN+rVV10 single point, out of memory (80 atoms, 6 k-points, spin-polarised, cell with vacuum): 2 s on 32 vCPUs (Intel Xeon).", "Our DFT code, r²SCAN+rVV10 relaxation in a fixed cell, with its SCF unconverged (80 atoms, 4 k-points, spin-polarised, cell with vacuum): 75 min on 32 vCPUs (Intel Xeon).", "Our DFT code, r²SCAN+rVV10 relaxation in a fixed cell, out of memory (80 atoms, 4 k-points, spin-polarised, cell with vacuum): 5 s on 32 vCPUs (Intel Xeon).", "Our DFT code, r²SCAN+rVV10 relaxation in a fixed cell (80 atoms, 4 k-points, spin-polarised, cell with vacuum, 14 steps): 7.6 h on 32 vCPUs (Intel Xeon).", "Our DFT code, r²SCAN+rVV10 single point, with its SCF unconverged, 2 runs (80 atoms, 6 k-points, spin-polarised, cell with vacuum): 3.3 to 7.2 h each on 32 vCPUs (Intel Xeon).", "Together these used 776 vCPU-hours.", "These runs were for 3 cuts of its faces together."]}}